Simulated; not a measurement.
{"formula": "PuHCl2", "space_group": "R3m", "property": "magnetic ordering temperature, exchange couplings and magnons", "method": {"name": "r²SCAN+rVV10 fit to collinear orders' energies, with a classical Monte Carlo", "program": "The DFT code and UppASD 6.0.2", "known_error": "Our tests had too few crystals with such spins to give its error."}, "notes": ["These values belong to the calculated collinear order, which may well not be the real one, and another order would have others.", "The couplings are from the energies of collinear orders, with the relaxed crystal held. 16 runs were made, in cells of up to 16 atoms. The k-meshes have 60 to 128 points. The order's distortion, which is averaged out of the structure, is left out of these runs too. It lowers the calculated order, so the model can understate that order's stability and its ordering temperature.", "The Curie–Weiss temperature is much rougher than an ordering temperature, and can have the wrong sign where couplings compete.", "With the same couplings, quantum spins S would have mean-field and Curie–Weiss temperatures (S + 1)/S times as large as these classical ones.", "The remaining notes are on the crystal's structure and ground state.", "A partly filled 5f shell has several states in r²SCAN, and a calculation can end in one that is up to 0.1 eV per atom above the lowest, with another gap and another ranking of the magnetic orders.", "r²SCAN puts the filled 5f levels of plutonium too high and the empty ones too low, so the real gap may be much wider than r²SCAN's, as it was by 1.5 to 2 eV in our tests of three dioxides.", "The ground state's two gaps alone don't show whether spin–orbit coupling has inverted the bands.", "With spin–orbit coupling a gap in r²SCAN+rVV10 is usually too narrow, unless the bands are inverted, so it needn't be nearer the real one than the gap without.", "r²SCAN+rVV10 can choose the wrong magnetic order, or give one to a crystal that really has none."], "caution": "Some of these results are doubtful; see the notes after them.", "structure": {"cell": {"a": 3.869, "c": 19.351}, "sites": [["Pu", "3a", 0, 0, 0], ["H", "3a", 0, 0, 0.3323], ["Cl", "3a", 0, 0, 0.575], ["Cl", "3a", 0, 0, 0.7582]], "relaxed_in": "r²SCAN+rVV10", "starting_structure": "a calculated one from the Alexandria database"}, "values": {"curie_temperature_K": null}, "ground_state": {"method": "r²SCAN+rVV10", "program": "dft", "energy_above_hull_meV_per_atom": 0, "magnetic_order": "ferromagnetic", "kind_of_order_is_decided_in_this_method": false}, "notes_on_the_results": {"notes": ["Because of the f moments of Pu, none of the figures below is given as a value.", "They are fitted to E = −Σ J e·e over pairs of unit vectors, so a positive J favours parallel spins. There are 5 couplings, out to 7.8 Å, which take in those of longer bonds. Of the couplings, 2 are too small to tell from none, and taken as none. The fit misses the energies by 0.66 meV per spin, where those energies span 25 meV per spin. So large a misfit could hide weak couplings that matter, so the results are rough. The spins are Pu 5.0 μB, by the orders' net moments. Spin–orbit coupling is left out, and the functional describes the f moments of Pu badly, so what follows may be far from the truth. One of the orders lies 6.9 meV per spin below the calculated order.", "The chief couplings in meV, each with the first atom's number of such neighbours: Pu–Pu +0.59 (6 at 3.87 Å), +3.85 (6 at 6.70 Å), −4.23 (6 at 7.74 Å).", "All of one atom's couplings add up to: Pu +1.29 meV.", "Cooled in UppASD, the model ends in a spiral or canted state, 16 meV per spin below this order. That gain is 96.2% of the cooled state's energy. In that state the Pu–Pu pairs at 3.87 Å that are parallel in this order have a mean cosine of −0.50, and the Pu–Pu pairs at 7.74 Å that are parallel in this order have a mean cosine of −0.50.", "In a classical Monte Carlo (UppASD) the cooled state orders at 83 K, against 132 K in mean field. That state isn't the collinear order that was calculated. In one direction its order has next to no stiffness, since its layers or chains are hardly coupled or since couplings cancel, and a lone layer or chain of such spins never quite orders. So the Monte Carlo's figure is only an estimate: the temperature at which the order spreads across the finite sample that was simulated, or across one of its layers. Whether and where the real crystal orders would depend on its anisotropy and on quantum fluctuations, which are left out. The Curie–Weiss temperature is +5.0 K for these classical spins.", "The remaining notes are on the crystal's structure and ground state.", "The ground state's moments on plutonium are the spins alone, without the orbital moments that spin–orbit coupling brings. The real moments on plutonium, and their order, may be quite different, or they may vanish.", "The magnetic order is undecided, since the lowest states are too close to rank with confidence.", "A distortion to a lower symmetry shifts atoms by up to 0.01 Å, which is averaged out in the structure that is given."]}, "run_times": {"this_property": ["r²SCAN+rVV10 single point, 6 runs (8 atoms, spin-polarised): from 58 s (128 k-points) to 2.4 min (120 k-points) on 4 vCPUs (Intel Xeon), summing to 9.0 min.", "r²SCAN+rVV10 single point, 10 runs (16 atoms, spin-polarised): from 76 s (81 k-points) to 5.9 min (60 k-points) on 16 vCPUs, summing to 29 min.", "UppASD, classical Heisenberg Monte Carlo temperature scan with the model's ground state (1 spin and 9 couplings per cell, supercells of some thousands of spins): 27 s on 16 vCPUs (Intel Xeon).", "Together these used 8.6 vCPU-hours."]}}